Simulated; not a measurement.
{"formula": "SrCu2(SeO3)2Cl2", "space_group": "P2_1", "property": "relaxed structure and formation energy", "method": {"name": "r²SCAN", "program": "dft", "known_error": "On oxides and halides in our tests, it missed measured formation enthalpies by 0.07 eV per atom and volumes by 1% on average. Its competing phases and elements may have used any of our builds. Put on one zero, their energies agreed within 0.13 meV per atom in nine of ten, but about one magnetic run in fifty ended in another state."}, "notes": ["A learned potential took the relaxation's first steps, and DFT finished it. No distortion of lower symmetry was looked for, except any that an order of spins or orbitals brings, so the crystal may be unstable against one.", "The hull is built from a list of measured and predicted phases of these elements, in the same method. Most of those were relaxed by a learned potential and then loosely by DFT, which in a few left the potential's cell as it was.", "In our tests the cohesive energies of 22 transition metals missed by 0.4 eV per atom on average, and a compound carries its elements' errors in proportion.", "A label such as Cu1 counts that element's sites, in the structure's order.", "Our list of phases has no other structure of this formula, so none was compared.", "r²SCAN binds monovalent Cu in oxides too weakly against divalent Cu and the metal, by about 0.1 eV for each Cu atom in our test against measurement. So it makes Cu₂O unstable against CuO and Cu, though the real one is stable. r²SCAN binds monovalent Cu in halides too weakly against divalent Cu and the metal, by 0.3 to 0.5 eV for each Cu atom in our tests against measurement. So it makes the real CuCl, CuBr and CuI unstable, and halides with less Cu too stable.", "r²SCAN can choose the wrong magnetic order, or give one to a crystal that really has none."], "caution": "Some of these results are doubtful; see the notes after them.", "values": {"formation_energy_eV_per_atom": -1.294, "energy_above_hull_meV_per_atom": 0, "cohesive_energy_eV_per_atom": 3.93, "band_gap_eV": 1.36, "gap_is_direct": false, "least_direct_gap_eV": 1.41, "density_g_per_cm3": 4.3, "volume_Å3_per_atom": 16.01, "magnetic_order": "ferrimagnetic", "kind_of_order_is_decided_in_this_method": true, "net_moment_μB_per_formula_unit": 0.0, "dimensions_of_bonding": 3, "is_polar": true, "nearest_neighbours_Å": {"Se–O": 1.69, "Cu–O": 1.92, "Cu–Cl": 2.31, "Sr–O": 2.5}, "neighbours": {"Sr": "6 O at 2.50 to 2.83 Å and 2 Cl at 2.88 and 2.93 Å [1 more Cl at 3.81 Å]", "Cu1": "3 O (1 at 1.92, 1 at 1.96 and 1 at 1.97 Å) and 3 Cl (1 at 2.31, 1 at 2.74 and 1 at 3.01 Å) [CuO₃Cl₃ octahedron, uneven bonds, angles 82 to 102°]", "Cu2": "4 O (2 at 1.94, 1 at 1.97 and 1 at 1.99 Å) and 1 Cl at 2.78 Å", "Se1 and Se2": "3 O at 1.69 to 1.75 Å [SeO₃ trigonal pyramid]", "Cl1": "1 Cu at 2.74 Å and 2 Sr at 2.88 and 2.93 Å", "Cl2": "3 Cu (1 at 2.31, 1 at 2.78 and 1 at 3.01 Å)", "O1": "1 Se at 1.69 Å and 1 Cu at 1.97 Å (Se–O–Cu 131°)", "O2 and O4": "1 Se at 1.74 to 1.75 Å, 1 Cu at 1.94 to 1.99 Å (Se–O–Cu 93 to 120°) and 2 Sr at 2.67 to 2.83 Å", "O3 and O6": "1 Se at 1.72 Å, 1 Cu at 1.92 to 1.97 Å (Se–O–Cu 95 to 118°) and 1 Sr at 2.50 to 2.67 Å", "O5": "1 Se at 1.74 Å and 2 Cu at 1.94 and 1.96 Å"}, "shortest_distances_of_other_pairs_Å": {"Cu–Se": 2.71, "Cu–Cu": 3.31, "Sr–Cu": 3.62}, "lowest_mixture_of_other_formulas": [{"formula": "Sr3(Se2O5)(SeO3)Cl2", "space_group": "Pnma", "share_of_atoms": 0.41, "formation_energy_eV_per_atom": -1.996, "structure_is_from": "the Materials Project"}, {"formula": "Cu5(SeO3)4Cl2", "space_group": "P2_1/c", "share_of_atoms": 0.295, "formation_energy_eV_per_atom": -0.788, "structure_is_from": "the Materials Project"}, {"formula": "Cu5O2(SeO3)2Cl2", "space_group": "P2_1/c", "share_of_atoms": 0.218, "formation_energy_eV_per_atom": -0.794, "structure_is_from": "the Materials Project"}, {"formula": "CuCl2", "space_group": "C2/m", "share_of_atoms": 0.077, "formation_energy_eV_per_atom": -0.755, "structure_is_from": "the Materials Project"}], "energy_above_that_mixture_meV_per_atom": -12}, "structure": {"cell": {"a": 7.178, "b": 7.224, "c": 8.074, "beta": 96.11}, "sites": [["Sr", "2a", 0.1266, 0, 0.0692], ["Cu", "2a", 0.3023, 0.9887, 0.5892], ["Cu", "2a", 0.3628, 0.5075, 0.0958], ["Se", "2a", 0.128, 0.6529, 0.3827], ["Se", "2a", 0.354, 0.3584, 0.7865], ["Cl", "2a", 0.1197, 0.7512, 0.7826], ["Cl", "2a", 0.4463, 0.2877, 0.376], ["O", "2a", 0.1068, 0.1744, 0.6156], ["O", "2a", 0.1439, 0.6247, 0.1709], ["O", "2a", 0.1874, 0.8836, 0.3846], ["O", "2a", 0.2079, 0.336, 0.945], ["O", "2a", 0.4389, 0.1347, 0.7675], ["O", "2a", 0.4695, 0.9406, 0.0725]], "relaxed_in": "r²SCAN", "before_relaxation": {"source": "a calculated one from the Materials Project", "space_group": "P2_1", "cell": {"a": 7.258, "b": 7.315, "c": 8.173, "beta": 96.05}, "sites": [["Sr", "2a", 0.126, 0, 0.0698], ["Cu", "2a", 0.3027, 0.9853, 0.5897], ["Cu", "2a", 0.364, 0.5043, 0.0974], ["Se", "2a", 0.1288, 0.6506, 0.3833], ["Se", "2a", 0.3534, 0.3567, 0.7854], ["Cl", "2a", 0.1242, 0.7495, 0.7851], ["Cl", "2a", 0.4454, 0.2867, 0.3739], ["O", "2a", 0.107, 0.1735, 0.6149], ["O", "2a", 0.1433, 0.6214, 0.1706], ["O", "2a", 0.1885, 0.8821, 0.3838], ["O", "2a", 0.2071, 0.3358, 0.9464], ["O", "2a", 0.4367, 0.1313, 0.7681], ["O", "2a", 0.4688, 0.9396, 0.0736]]}}, "notes_on_the_results": {"notes": ["Through its 2 Cl and 6 O, Sr shares faces with 2 Sr, edges with 1 Cu and 1 Se, and corners with 6 Cu and 4 Se. Through its 3 Cl and 3 O, Cu1 shares an edge with 1 Cu, and corners with 3 Sr, 3 Cu (Cu–Cl–Cu 134 to 145°) and 3 Se. Through its 1 Cl and 4 O, Cu2 shares edges with 1 Sr, 1 Cu and 1 Se, and corners with 3 Sr, 1 Cu (Cu–Cl–Cu 145°) and 2 Se. Through its 3 O, Se1 shares an edge with 1 Sr, and corners with 1 Sr and 3 Cu. Through its 3 O, Se2 shares an edge with 1 Cu, and corners with 3 Sr and 2 Cu.", "The formation energy is relative to fcc Sr (ferromagnetic in r²SCAN, unlike the real metal; the moments lower that metal by about 8 meV per Sr atom), fcc Cu, trigonal Se, Cl₂ molecules and O₂ molecules.", "The relaxed crystal is itself among the listed phases, one from the Materials Project, and the Materials Project or the COD lists a sample in its space group.", "Its opposed Cu moments are equal, as in an antiferromagnet, and it counts as ferrimagnetic only because no symmetry relates their sites.", "The band gap runs from the top of the valence bands at a point near k = (0.38, 0, 0.27) in the spin of the negative moments to the bottom of the conduction bands at the zone-boundary point k = (0.5, 0, −0.5) in the other. At their nearest, the two edges' k-points lie 0.22 Å⁻¹ apart. The least direct gap within one spin lies at a point near k = (0.45, 0, 0.2). Here k is in the reciprocal axes of the conventional cell.", "Without a U, the gap in r²SCAN of a compound with moments on an open d shell can be several times too narrow."]}, "run_times": {"relaxation_and_ground_state": ["The learned potential PET-MAD, first guess at the structure, which DFT may not use (26 atoms): 12 s on 4 vCPUs (AMD EPYC).", "r²SCAN single point, 4 runs (26 atoms): from 24 s (24 k-points, light settings) to 94 s (120 k-points, spin-polarised) on 4 vCPUs, summing to 4.0 min.", "r²SCAN single point, 22 runs (spin-polarised): from 16 s (26 atoms, 24 k-points, light settings) to 84 s (52 atoms, 60 k-points) on 16 vCPUs (AMD EPYC), summing to 9.3 min.", "r²SCAN relaxation (26 atoms, 24 k-points, spin-polarised, 7 steps): 5 s on one H100 GPU.", "r²SCAN relaxation (52 atoms, 12 k-points, spin-polarised, 6 steps): 67 s on 16 vCPUs (AMD EPYC).", "r²SCAN relaxation (26 atoms, 24 k-points, spin-polarised, 6 steps): 1.8 min on 4 vCPUs (Intel Xeon 6975P-C).", "r²SCAN single point with band energies, 3 runs (26 atoms, 120 k-points, spin-polarised): from 63 s (bands at 10 k-points) to 97 s (bands at 74 k-points) on 16 vCPUs (AMD EPYC), summing to 4.0 min.", "Together these used 4.2 vCPU-hours and 5 s of an H100."]}}